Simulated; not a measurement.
{"formula": "Rb2Pd(NO2)2Cl2", "space_group": "Cmce", "property": "band gap under pressure", "method": {"name": "r²SCAN, from cells of slightly less and more volume with the shape and atoms relaxed, at 0 K", "program": "dft", "known_error": "In our tests of r²SCAN on nine mostly stiff crystals without moments, the gap's dE/d ln V was on average 1.0 eV from the measured one and its dE/dP 7 meV per GPa, though a soft crystal's error per GPa can be many times that."}, "notes": ["The remaining notes are on the crystal's structure and ground state.", "In our tests on compounds of Rh, Ir, Pd, Pt or Au with oxygen or a halogen, the gap in r²SCAN was typically 30 to 50% narrower than HSE06's, which may itself be too wide."], "caution": "Some of these results are doubtful; see the notes after them.", "values": {"gap_slope_with_pressure_meV_per_GPa": -163, "gap_slope_with_log_volume_eV": 2.5, "least_direct_gap_slope_with_log_volume_eV": null, "hydrostatic_bulk_modulus_GPa": 15.3}, "structure": {"cell": {"a": 15.186, "b": 7.646, "c": 7.745}, "sites": [["Rb", "8d", 0.3632, 0, 0], ["Pd", "4a", 0, 0, 0], ["N", "8d", 0.1332, 0, 0], ["Cl", "8f", 0, 0.2146, 0.2151], ["O", "16g", 0.1741, 0.104, 0.9075]], "relaxed_in": "r²SCAN", "starting_structure": "a measured one from the Crystallography Open Database"}, "ground_state": {"method": "r²SCAN", "program": "dft", "energy_above_hull_meV_per_atom": 48, "band_gap_eV": 1.98, "magnetic_order": "none"}, "notes_on_the_results": {"notes": ["With 2% less and more volume (steps of 0.02 in ln V), and the shape and atoms relaxed, the pressure changes by +0.35 and −0.26 GPa, which is a bulk modulus of 15.3 GPa. Each 1% of volume changes a by 0.16%, b by 0.31% and c by 0.54%.", "The r²SCAN gap changes by −52 meV when squeezed and by +47 meV when stretched, so dE/d ln V is 2.50 eV and dE/dP is −163.2 meV per GPa.", "The least direct gap changes by −64 meV when squeezed and by +80 meV when stretched. Those make no single slope. The squeezed side alone gives a dE/d ln V of 3.19 eV and the stretched side 4.01, and neither counts as a result."]}, "run_times": {"this_property": ["r²SCAN relaxation in a fixed cell, 8 runs (22 atoms, 90 k-points): from 13 s (1 step) to 31 s (7 steps) on 16 vCPUs (AMD EPYC), summing to 3.2 min.", "r²SCAN single point with band energies, 3 runs (22 atoms, 3×3×3 k-mesh): from 10 s to 11 s (both of those: bands at 33 k-points) on 16 vCPUs (AMD EPYC), summing to 31 s.", "Together these used 60 vCPU-minutes."]}}